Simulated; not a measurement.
{"formula": "ZrNiSn", "space_group": "F-43m", "property": "relaxed structure and ground state", "method": {"name": "PBEsol", "program": "VASP 6.6.1", "in_general": "The crystal is relaxed with density functional theory in VASP, a plane-wave PAW code, using PBEsol, a GGA functional, with spin. DFT starts from a learned potential's guess (PET-MAD or PET-OMat) where that lies near the starting structure, and from the starting structure too where the guess goes far. A few collinear magnetic orders are tried wherever a moment survives, and the relaxation keeps the starting symmetry unless such an order lowers it. All this is at 0 K, for perfectly ordered crystals, without zero-point energy, spin–orbit coupling, a Hubbard U or long-range dispersion forces. VASP gives the energies, forces and stresses, and our own optimiser moves the atoms and the cell, with the stress corrected for the finite cutoff."}, "structure": {"cell": {"a": 6.071}, "sites": [["Zr", "4a", 0, 0, 0], ["Ni", "4c", 0.25, 0.25, 0.25], ["Sn", "4b", 0.5, 0.5, 0.5]], "relaxed_in": "PBEsol", "starting_structure": "a calculated one from the Materials Project", "before_relaxation": {"space_group": "F-43m", "cell": {"a": 6.115}, "sites": [["Zr", "4a", 0, 0, 0], ["Ni", "4c", 0.25, 0.25, 0.25], ["Sn", "4b", 0.5, 0.5, 0.5]]}}, "values": {"volume_Å3_per_atom": 18.64, "density_g_per_cm3": 7.98, "formation_energy_eV_per_atom": -0.746, "band_gap_eV": 0.52, "least_direct_gap_eV": 0.89, "magnetic_order": "none"}, "notes_on_the_results": {"notes": ["Relaxed ZrNiSn: space group F-43m, 3 atoms in the primitive cell, 18.64 Å³ per atom, 7.98 g/cm³", "Neighbours: Zr has 4 Ni at 2.63 Å and 6 Sn at 3.04 Å. Ni has 4 Sn at 2.63 Å and 4 Zr at 2.63 Å. Sn has 4 Ni at 2.63 Å and 6 Zr at 3.04 Å.", "Formation energy: −0.746 eV per atom, from hcp Zr (space group P6_3/mmc), ferromagnetic fcc Ni (space group Fm-3m) and white Sn (space group I4_1/amd; PBEsol puts this form 30 meV per atom lower than grey Sn).", "Magnetism: no moments survive from a start with parallel spins.", "Band gap (PBEsol): 0.52 eV, indirect, from Γ to X. The least direct gap is 0.89 eV, at X."]}, "run_times": {"this_calculation": ["VASP, PBEsol single point, 3 runs (3 atoms): from 12 s (8×8×8 k-mesh) to 20 s (5×5×5 k-mesh, spin-polarised, light settings) on 16 vCPUs (AMD EPYC), summing to 44 s.", "The learned potential PET-OMat, finite-difference Hessian to precondition DFT's relaxation (3 atoms): 9 s on 4 vCPUs (AMD EPYC).", "VASP, PBEsol relaxation (3 atoms, 6×6×6 k-mesh, 3 steps): 21 s on 16 vCPUs (AMD EPYC).", "VASP, PBEsol single point with band energies (3 atoms, 7×7×7 k-mesh, bands at 90 k-points): 19 s on 16 vCPUs (AMD EPYC).", "Together these used 23 vCPU-minutes."]}}